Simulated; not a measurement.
{"formula": "Sc2TiNbGe2", "space_group": "P-4m2", "property": "magnetic moments under pressure", "method": {"name": "r²SCAN, from cells of slightly less and more volume with the shape and atoms relaxed, at 0 K", "program": "dft", "known_error": "In our tests of r²SCAN on three strongly magnetic metals, the net moment's fall with pressure was within 12% of the measured one in two of them, but three times too small in YFe₂, and in 29 crystals whose d ln m/d ln V was 1 or more, another meta-GGA found no magnetic order in half, and typically differed by a factor of two in the rest."}, "caution": "The crystal's structure or ground state is in some doubt; see the notes after the results.", "values": {"log_moment_slope_with_log_volume": -1.6, "hydrostatic_bulk_modulus_GPa": 112}, "structure": {"cell": {"a": 3.903, "c": 7.372}, "sites": [["Sc", "2g", 0, 0.5, 0.3469], ["Ti", "1a", 0, 0, 0], ["Nb", "1b", 0.5, 0.5, 0], ["Ge", "2g", 0, 0.5, 0.7357]], "relaxed_in": "r²SCAN", "starting_structure": "a calculated one from the Open Quantum Materials Database"}, "ground_state": {"method": "r²SCAN", "program": "dft", "energy_above_hull_meV_per_atom": 0, "magnetic_order": "ferromagnetic", "kind_of_order_is_decided_in_this_method": false}, "notes_on_the_results": {"notes": ["With 2% less and more volume (steps of 0.02 in ln V), and the shape and atoms relaxed, in the same magnetic order, the pressure changes by +2.34 and −2.15 GPa, which is a bulk modulus of 112 GPa. Each 1% of volume changes a by 0.36% and c by 0.28%.", "The integral of the spin density's size, which is 0.10 μB per atom, changes by +3.21% when squeezed and by −3.20% when stretched, so d ln m/d ln V is −1.60. The net moment changes by +0.022 and −0.024 μB per formula unit.", "The remaining notes are on the crystal's structure and ground state.", "The magnetic order is undecided, since a rougher run with opposed spins, which are slight within the atomic spheres, ended near or below parallel spins and wasn't followed up. DFT often gives a metal weak moments that the real one lacks, so this one's may not be real."]}, "run_times": {"this_property": ["r²SCAN relaxation in a fixed cell, 5 runs (6 atoms, 810 k-points, spin-polarised): from 17 s (1 step) to 51 s (4 steps) on 16 vCPUs (Intel Xeon), summing to 2.6 min."]}}